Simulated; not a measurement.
{"formula": "SrAl12O19", "space_group": "P6_3/mmc", "property": "surface energy and band edges", "of": {"face": "(0 0 0 1)", "terminations": ["Al, with 4 O at 0.92 Å beneath it as cut", "SrAlO3, with Al at 1.30 Å beneath it as cut"]}, "method": {"name": "r²SCAN on a slab", "program": "dft"}, "notes": ["The cut breaks 14.9 Al–O (1.96 to 2.20 Å) and 11.2 Sr–O (2.74 Å) bonds per nm², for the two new faces together.", "The slab's two sides differ, so its energy and stress are their means, and any pair of numbers is in the order of the terminations.", "The slab is bare and stoichiometric. A learned potential (PET-OMat) chose its cut.", "The remaining notes are on the crystal's structure and ground state.", "The gap in r²SCAN is typically 20 to 30% too narrow, by our tests."], "caution": "Some of these results are doubtful; see the notes after them.", "structure": {"cell": {"a": 5.572, "c": 21.923}, "sites": [["Sr", "2c", "1/3", "2/3", 0.25], ["Al", "2a", 0, 0, 0], ["Al", "2b", 0, 0, 0.25], ["Al", "4f", "1/3", "2/3", 0.5284], ["Al", "4f", "1/3", "2/3", 0.6906], ["Al", "12k", 0.1682, 0.3364, 0.1088], ["O", "4e", 0, 0, 0.1495], ["O", "4f", "1/3", "2/3", 0.0543], ["O", "6h", 0.8184, 0.6368, 0.25], ["O", "12k", 0.1548, 0.3096, 0.552], ["O", "12k", 0.4976, 0.9952, 0.1482]], "relaxed_in": "r²SCAN", "starting_structure": "a calculated one from the Materials Project", "slab": {"atoms": 128, "thickness_A": 43.8, "surface_cell": {"a": 5.57, "b": 5.57, "gamma": 120.0}}}, "values": {"mean_surface_energy_J_per_m2": null, "ionisation_energy_eV": null, "electron_affinity_eV": null}, "ground_state": {"method": "r²SCAN", "program": "dft", "energy_above_hull_meV_per_atom": 0, "magnetic_order": "none"}, "notes_on_the_results": {"notes": ["As cut, the slab has an electric field inside, from a polar cut or from charge that passes between its sides, and it wasn't relaxed. Another termination of this face needn't have one. Such a field tilts a slab's levels, and makes its energy depend on its thickness. So its figures are unreliable, and none is given as a value."], "on_the_method": {"known_error": "None applies, since it gives no value."}}, "run_times": {"this_property": ["The learned potential PET-OMat, first guess at the structure, which DFT may not use (64 atoms): 13 s on 4 vCPUs (AMD EPYC).", "The learned potential PET-OMat, screening and relaxations of candidate slabs, 10 runs: from 8 s (at most 128 atoms) to 16 min (at most 200 atoms, 4 faces) on 16 vCPUs, summing to 58 min.", "r²SCAN single point, 19 runs: from 20 s (64 atoms, 300 k-points) to 12 min (192 atoms, 30 k-points, cell with vacuum) on 16 vCPUs (AMD EPYC), summing to 57 min.", "r²SCAN single point, 5 runs (64 atoms): from 22 s (32 k-points) to 57 s (24 k-points) on 4 vCPUs (AMD EPYC), summing to 3.1 min.", "r²SCAN single point, 3 runs (320 atoms, 30 k-points, cell with vacuum): 15 to 53 min each on 32 vCPUs, summing to 1.7 h.", "r²SCAN relaxation in a fixed cell, 10 runs (cell with vacuum): from 56 s (192 atoms, 3 k-points, 7 steps) to 27 min (320 atoms, 14 k-points, 7 steps) on 16 vCPUs (AMD EPYC), summing to 62 min.", "r²SCAN single point with band energies, 3 runs (320 atoms, bands at 13 k-points, cell with vacuum): from 4.4 min (4 k-points) to 14 min (30 k-points) on 16 vCPUs (AMD EPYC), summing to 24 min.", "r²SCAN single point with band energies (64 atoms, 16 k-points, bands at 1 k-point): 12 s on 4 vCPUs (AMD EPYC).", "r²SCAN single point with band energies (320 atoms, 30 k-points, bands at 12 k-points, cell with vacuum): 29 min on 32 vCPUs (Intel Xeon).", "HSE06 single point (64 atoms, 16 k-points): 36 s on 16 vCPUs (AMD EPYC).", "HSE06 single point, 4 runs (192 atoms, cell with vacuum): from 2.2 h to 6.4 h (both of those: 3 k-points) on 32 vCPUs (Intel Xeon), summing to 17 h.", "Together these used 658 vCPU-hours.", "These runs were for 6 cuts of its faces together."]}}